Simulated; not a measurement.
{"formula": "Ag3Bi7S12", "space_group": "C2/m", "property": "electric field gradients and quadrupole couplings", "method": {"name": "r²SCAN", "program": "dft", "known_error": "In our tests on 74 crystals, 83 quadrupole couplings of various elements lay typically 10% from the measured ones, and within 25% four times in five, though small ones can be far off."}, "notes": ["The gradients are for atoms at rest. Vzz is the tensor's principal value of largest size. A coupling is the size of eQVzz/h, for the isotope's tabulated quadrupole moment Q (Stone, IAEA, INDC(NDS)-0833, 2021, and for Bi arXiv:2503.19488). A site's number counts its element's sites in the structure's order. The gradients are calculated with harder PAW data than usual, which can change the gradients at elements other than Bi by about a tenth.", "Spin–orbit coupling is left out, which can move the gradients at and beside Bi. In our tests it moved some heavy elements' by next to nothing, and Bi's in Bi₂Se₃ by over half.", "The remaining notes are on the crystal's structure and ground state.", "The ground state's two gaps alone don't show whether spin–orbit coupling has inverted the bands.", "r²SCAN puts Cu's and Ag's filled d levels too high, so such a compound's gap is typically 0.6 to 1.1 eV too narrow, and can close.", "With spin–orbit coupling a gap in r²SCAN is usually too narrow, unless the bands are inverted, so it needn't be nearer the real one than the gap without."], "structure": {"cell": {"a": 13.394, "b": 4.044, "c": 20.38, "beta": 101.67}, "sites": [["Ag", "2a", 0, 0, 0], ["Ag", "4i", 0.2966, 0, 0.5849], ["Bi", "2c", 0, 0, 0.5], ["Bi", "4i", 0.0792, 0, 0.2335], ["Bi", "4i", 0.2408, 0, 0.9117], ["Bi", "4i", 0.3822, 0, 0.3279], ["S", "4i", 0.0241, 0, 0.3672], ["S", "4i", 0.1241, 0, 0.1123], ["S", "4i", 0.2736, 0, 0.7071], ["S", "4i", 0.3496, 0, 0.4689], ["S", "4i", 0.3615, 0, 0.0287], ["S", "4i", 0.4341, 0, 0.2051]], "relaxed_in": "r²SCAN", "starting_structure": "a calculated one from the Materials Project"}, "values": {"sites": {"Ag1": {"Vzz_1e21_V_per_m2": -9.14, "asymmetry": 0.18}, "Ag2": {"Vzz_1e21_V_per_m2": -10.6, "asymmetry": 0.03}, "Bi1": {"Vzz_1e21_V_per_m2": 13.4, "asymmetry": 0.23, "Vzz_axis": "towards a neighbouring S", "isotope": "209Bi", "quadrupole_coupling_size_MHz": 137, "highest_NQR_line_MHz": 22.7}, "Bi2": {"Vzz_1e21_V_per_m2": -9.77, "asymmetry": 0.0, "Vzz_axis": "towards a neighbouring S", "isotope": "209Bi", "quadrupole_coupling_size_MHz": 99.7, "highest_NQR_line_MHz": 16.6}, "Bi3": {"Vzz_1e21_V_per_m2": -34.2, "asymmetry": 0.08, "Vzz_axis": "towards a neighbouring S", "isotope": "209Bi", "quadrupole_coupling_size_MHz": 349, "highest_NQR_line_MHz": 58.1}, "Bi4": {"Vzz_1e21_V_per_m2": -4.01, "asymmetry": 0.35, "Vzz_axis": "at 16° to its shortest bond (to S)", "isotope": "209Bi", "quadrupole_coupling_size_MHz": 40.9, "highest_NQR_line_MHz": 6.75}, "S1": {"Vzz_1e21_V_per_m2": -1.15, "asymmetry": 0.08, "isotope": "33S", "quadrupole_coupling_size_MHz": 1.93, "highest_NQR_line_MHz": 0.965}, "S2": {"Vzz_1e21_V_per_m2": 5.78, "asymmetry": 0.16, "isotope": "33S", "quadrupole_coupling_size_MHz": 9.7, "highest_NQR_line_MHz": 4.87}, "S3": {"Vzz_1e21_V_per_m2": -5.03, "asymmetry": 0.25, "isotope": "33S", "quadrupole_coupling_size_MHz": 8.45, "highest_NQR_line_MHz": 4.27}, "S4": {"Vzz_1e21_V_per_m2": 0.44, "asymmetry": 0.23, "isotope": "33S", "quadrupole_coupling_size_MHz": 0.744, "highest_NQR_line_MHz": 0.375}, "S5": {"Vzz_1e21_V_per_m2": 5.99, "asymmetry": 0.19, "isotope": "33S", "quadrupole_coupling_size_MHz": 10.0, "highest_NQR_line_MHz": 5.05}, "S6": {"Vzz_1e21_V_per_m2": -1.99, "asymmetry": 0.59, "isotope": "33S", "quadrupole_coupling_size_MHz": 3.34, "highest_NQR_line_MHz": 1.76}}}, "ground_state": {"method": "r²SCAN", "program": "dft", "energy_above_hull_meV_per_atom": 4, "magnetic_order": "none"}, "notes_on_the_results": {"notes": ["By Löwdin's projections, Bi1's p orbital along the axis of Vzz holds 0.69 electrons, and the two across it 0.74 each on average; Bi2's p orbital along the axis of Vzz holds 0.73 electrons, and the two across it 0.72 each on average; Bi3's p orbital along the axis of Vzz holds 0.79 electrons, and the two across it 0.71 each on average. These counts move charge from anions to cations, so they compare only between sites with like neighbours, and to about 0.03 electron. In our tests an imbalance of under 0.2 electron followed the gradient poorly."]}, "run_times": {"this_property": ["r²SCAN single point with electric field gradients (22 atoms, 80 k-points, 800 eV cutoff): 51 s on 16 vCPUs (AMD EPYC).", "r²SCAN single point (22 atoms, 80 k-points): 20 s on 16 vCPUs (AMD EPYC).", "Together these used 19 vCPU-minutes."]}}